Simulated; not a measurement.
{"formula": "Sr2Ni3CuGe4", "space_group": "P-4m2", "property": "optical response and colour of a metal", "method": {"name": "r²SCAN", "program": "dft", "known_error": "In our tests on 21 metals, its reflectance near 633 nm missed the measured one by 4 percentage points in the median, but by 19 to 28 in copper, TiN and AuAl₂, and in an earlier test by 38 in VN."}, "notes": ["The spectrum is that of independent particles, without local fields or spin–orbit coupling. The free electrons' damping isn't calculated, but taken as 0.1 eV. The transitions between bands are smeared by 0.1 eV, and their lifetimes, which would smooth peaks and dips, are left out.", "A reflectance is a flat surface's at normal incidence, and the colour is that of its mirror reflection in daylight. They and ε are means over polarisations. The film is free-standing and has that mean ε, and the sunlight is AM1.5G. The sphere is far smaller than the wavelength, and a value for a range is a mean over photon energy.", "The lowest plasmon is taken as the first energy at which ε₁ rises through zero with an ε₂ under 2, or under 5 if that zero is sharp. The strongest peak of energy loss can lie far higher. Over 8 eV ε₁ often grazes zero, so the plasmon can be many eV wide, and another zero could have counted. Its energy hasn't been tested against measurement."], "values": {"unscreened_plasma_energy_of_free_electrons_eV": 4.73, "least_unscreened_plasma_energy_over_polarisations_eV": 3.62, "polarisation_of_plasmon_and_onset": "across c", "lowest_plasmon_eV": 14.65, "interband_onset_eV": null, "reflectance_percent": {"450 nm": 37, "550 nm": 52, "633 nm": 62, "650 nm": 63}, "permittivity_at_633_nm": {"ε1": -7.3, "ε2": 9.8}, "interband_ε2": {"0.5 eV": 81, "0.75 eV": 47, "1 eV": 28, "1.25 eV": 22, "1.5 eV": 15, "2 eV": 9.0, "3 eV": 7.0, "5 eV": 7.3}, "plasmonic_quality_−ε1/ε2_at_633_nm": 0.75, "colour_CIELAB": {"L*": 78, "a*": 3, "b*": 16, "C*": 16}, "sunlight_absorbed_by_an_opaque_piece_percent": 37, "daylight_through_a_10_nm_film_percent": 45, "width_of_hyperbolic_range_eV": 0.0, "absorption_of_a_small_sphere_in_water_um2_per_um3": {"400 to 700 nm": 30, "700 to 1350 nm": 5.6}, "mean_interband_ε2_from_800_to_2500_nm": 36}, "structure": {"cell": {"a": 4.22, "c": 9.817}, "sites": [["Sr", "2g", 0, 0.5, 0.2499], ["Ni", "1a", 0, 0, 0], ["Ni", "2g", 0, 0.5, 0.6208], ["Cu", "1b", 0.5, 0.5, 0], ["Ge", "1c", 0.5, 0.5, 0.5], ["Ge", "1d", 0, 0, 0.5], ["Ge", "2g", 0, 0.5, 0.8746]], "relaxed_in": "r²SCAN", "starting_structure": "a calculated one from the Alexandria database"}, "ground_state": {"method": "r²SCAN", "program": "dft", "energy_above_hull_meV_per_atom": 45, "magnetic_order": "none"}, "notes_on_the_results": {"notes": ["The free electrons' plasma energy is 4.73 eV (5.2 across c and 3.6 along c). The plasmon is given for light polarised across c, where the crystal conducts best. That polarisation's ε₁ first rises through zero at 2.65 eV, but with an ε₂ of 7.1 that is too damped to count as a plasmon. The lowest zero that is sharp, or has little loss, is the plasmon at 14.65 eV.", "Up to 8 eV, the mean ε₂ of the transitions between bands has a local peak of 9.5 at 4.2 eV. For light polarised across c, the ε₂ of the transitions between bands is already over 1 at 0.3 eV, the lowest energy that is looked at, so no onset is given. A clear window, in which it stays under 1 just above the plasmon, is looked for only where the plasmon lies under 5 eV.", "At 633 nm, depending on the polarisation, it reflects 60% across c and 65% along c, a contrast of 5 points.", "Between 0.5 and 5 eV, a small sphere of it in water absorbs with its most prominent peak at 2.64 eV, where its cross-section for each volume is 38 μm² per μm³ and ε is −2.5 + 5.7i for the polarisation that absorbs most. By 5 eV that cross-section has risen further, to 65. The sphere's plasmon needs ε₁ near −3.5 and a small ε₂.", "From 5.66 eV to 6.74 eV, ε₁ is negative for one polarisation and positive for another, and that is the widest of several such stretches. But to count as hyperbolic it has to be larger in size than ε₂ in both, and no such range is 0.05 eV wide. Within that stretch it comes nearest at 5.89 eV, where ε is −0.77 + 5.5i across c and 0.73 + 5.1i along c."]}, "run_times": {"this_property": ["r²SCAN single point with independent-particle optics (10 atoms, 384 k-points, 192-point k-mesh for the optics, 155 bands, k·p interpolation between the k-points): 2.2 min on 4 vCPUs (AMD EPYC)."]}}